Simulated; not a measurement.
{"formula": "Mg4ZnSe5", "space_group": "R3m", "property": "point defect", "of": {"defect": "Zn vacancy"}, "method": {"name": "HSE06 supercell at one k-point, with the atoms held where r²SCAN+rVV10 left them after a search in PBEsol, and corrected for its size", "program": "VASP 6.6.1, with our DFT code for the band gap and the permittivities, and pydefect 0.10.1 for the correction", "known_error": "This sort of defect wasn't checked systematically, but donors' levels deeper than 0.1 eV were 0.3 eV from measured ones on average, and anion vacancies' 0.5 eV; it binds localised holes less deeply than our study in r²SCAN, by up to 2 eV in the widest gaps."}, "notes": ["Charges from +4 to −2 were calculated, in a supercell of 70 atoms whose images lie 11.0 Å apart. There, at one mean-value k-point, away from Γ, VASP relaxed 44 defect structures with PBEsol, and then, with r²SCAN+rVV10, the best at each charge that the defect held. A relaxation stops, often at its first step in the second functional, once it is predicted to gain under 4 meV more in the first or 8 meV in the second, and that gain is counted. One that runs out of steps may have up to 50 meV left. The size correction (after Kumagai and Oba) uses a static permittivity of 7.0 to 7.3 by axis.", "VASP then ran HSE06 on six of the defect's structures and on the perfect cell, with the atoms held. Those are the states that were stable in r²SCAN or might become so, and the hybrid hasn't tested any other charge. The valence-band top is the perfect cell's highest level, moved by r²SCAN's step from its k-point to the true top, and the gap of 3.0 eV is HSE06's by our DFT code.", "At a charge of 0 or above, the vacancy's holes can bond the anions around it in many ways. So further starting structures brought those anions together, or moved one towards the empty site. The most promising new structures, if any, were also relaxed in r²SCAN+rVV10, and count where it finds them clearly lower. A still lower one isn't ruled out.", "The remaining notes are on the crystal's structure and ground state.", "The gap in r²SCAN+rVV10 is typically 20 to 30% too narrow, by our tests."], "caution": "Some of these results are doubtful; see the notes after them.", "structure": {"cell": {"a": 4.146, "c": 50.966}, "sites": [["Mg", "3a", 0, 0, 0], ["Mg", "3a", 0, 0, 0.1979], ["Mg", "3a", 0, 0, 0.4011], ["Mg", "3a", 0, 0, 0.5989], ["Zn", "3a", 0, 0, 0.7994], ["Se", "3a", 0, 0, 0.1475], ["Se", "3a", 0, 0, 0.3508], ["Se", "3a", 0, 0, 0.5486], ["Se", "3a", 0, 0, 0.7514], ["Se", "3a", 0, 0, 0.9497]], "relaxed_in": "r²SCAN+rVV10", "starting_structure": "a calculated one from the Alexandria database"}, "values": {"host_band_gap_eV": 3.05, "stable_charges": [2, 0, -1, -2], "further_charges_may_be_stable": true, "transition_levels": [{"charges": "+2/0", "above_valence_band_eV": 0.81, "below_conduction_band_eV": 2.24}, {"charges": "0/-1", "above_valence_band_eV": 1.39, "below_conduction_band_eV": 1.65}, {"charges": "-1/-2", "above_valence_band_eV": 1.42, "below_conduction_band_eV": 1.63}]}, "ground_state": {"method": "r²SCAN+rVV10", "program": "our DFT code", "energy_above_hull_meV_per_atom": 30, "magnetic_order": "none"}, "notes_on_the_results": {"notes": ["As the Fermi level rises through the gap, the defect's charge goes from +2 to 0, then −1, then −2. (+2/0) lies 0.81 eV above the valence-band top and 2.24 eV below the conduction-band bottom. It takes more than one electron at once, and there the charge +1 lies at most 0.81 eV higher (which is what a free hole adds to the charge of 0), so the size of any negative U isn't known. (0/−1) lies 1.39 eV above the valence-band top and 1.65 eV below the conduction-band bottom. (−1/−2) lies 1.42 eV above the valence-band top and 1.63 eV below the conduction-band bottom.", "Counting from the valence-band top, the study from r²SCAN+rVV10's energies, in the same gap, has (+2/−1) unsettled at 0.73 eV; (−1/−2) at 1.84 eV. That study's energy at a charge of −1 isn't plain r²SCAN's, whose self-interaction tends to spread a carrier. The trapped hole's energy is taken from its orbital, as calculated in the same structure without that carrier.", "At a charge of −2, its 4 nearest Se (at first 2.45 to 2.51 Å away) move by under 0.05 Å on average. At a charge of −1, with one unpaired electron and 67% of the atoms' spin on one Se, its 4 nearest Se (at first 2.45 to 2.51 Å away) move by up to 0.3 Å outwards and 0.2 Å inwards. At a charge of 0, its 4 nearest Se (at first 2.45 to 2.51 Å away) move by 0.1 to 0.5 Å inwards, and two Se have formed a bond of 2.42 Å. At a charge of +2, one Se atom nearby moves 3.2 Å, into the empty site, and then has 3 Se at 2.50 to 2.63 Å.", "With self-interaction taken out, the study in r²SCAN traps a hole 1.84 eV from the valence-band top, at a charge of −1. Methods can differ by half an eV or more on such a carrier, even on one structure.", "At a charge of +2 it has in effect become Se on Zn's site beside a vacancy of Se. No barrier to that change was calculated, so a plain vacancy may persist, with other levels. Only the nearest neighbours are listed, so longer bonds may be left out.", "The charge −1 is stable by only 0.02 eV, which is within this method's error, so it may not be stable at all. HSE06 often makes so wide a gap too narrow, by a few tenths of an eV or, in the widest, by over 2 eV, so levels may lie further from one edge or both than is given, and one just inside the true gap may be missed."]}, "run_times": {"this_property": ["Our DFT code, r²SCAN single point, 2 runs (10 atoms): 6 s (49 k-points) and 10 s (196 k-points) on 4 vCPUs (AMD EPYC 9R45).", "Our DFT code, r²SCAN single point with band energies, 3 runs (10 atoms): from 6 s (49 k-points, bands at 3 k-points) to 13 s (49 k-points, bands at 28 k-points) on 4 vCPUs, summing to 28 s.", "Our DFT code, HSE06 single point (10 atoms, 49 k-points): 31 s on 16 vCPUs (Intel Xeon).", "Our DFT code, r²SCAN DFPT Γ-point phonons, permittivity and Born charges with their ground state (10 atoms, 100 k-points, further k-points of its own for the field's response): 3.6 min on 4 vCPUs (Intel Xeon).", "pydefect, finite-size charge corrections, 59 runs: 1 to 4 s each on 4 vCPUs, summing to 2.3 min.", "Its runs, timed or not, include those on the perfect crystal, and the semilocal search for the defect's structures."]}}